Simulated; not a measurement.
{"formula": "SrCuScTe2Se", "space_group": "Cmcm", "property": "band gap under pressure", "method": {"name": "r²SCAN+rVV10, from cells of slightly less and more volume with the shape and atoms relaxed, at 0 K", "program": "dft", "known_error": "In our tests of r²SCAN on nine mostly stiff crystals without moments, the gap's dE/d ln V was on average 1.0 eV from the measured one and its dE/dP 7 meV per GPa, though a soft crystal's error per GPa can be many times that."}, "notes": ["The slopes leave out spin–orbit coupling, which can change them.", "The remaining notes are on the crystal's structure and ground state.", "r²SCAN+rVV10 puts Cu's and Ag's filled d levels too high, so such a compound's gap is typically 0.6 to 1.1 eV too narrow, and can close.", "With spin–orbit coupling a gap in r²SCAN+rVV10 is usually too narrow, so it needn't be nearer the real one than the gap without."], "structure": {"cell": {"a": 4.16, "b": 14.126, "c": 10.426}, "sites": [["Sr", "4c", 0, 0.2655, 0.25], ["Cu", "4c", 0, 0.5246, 0.25], ["Sc", "4a", 0, 0, 0], ["Te", "8f", 0, 0.3602, 0.5564], ["Se", "4c", 0, 0.9318, 0.25]], "relaxed_in": "r²SCAN+rVV10", "starting_structure": "a calculated one from the Open Quantum Materials Database"}, "values": {"gap_slope_with_pressure_meV_per_GPa": -41.8, "gap_slope_with_log_volume_eV": 2.22, "least_direct_gap_slope_with_log_volume_eV": 1.48, "hydrostatic_bulk_modulus_GPa": 53.0}, "ground_state": {"method": "r²SCAN+rVV10", "program": "dft", "energy_above_hull_meV_per_atom": 16, "band_gap_eV": 0.54, "band_gap_with_spin_orbit_eV": 0.41, "magnetic_order": "none"}, "notes_on_the_results": {"notes": ["With 2% less and more volume (steps of 0.02 in ln V), and the shape and atoms relaxed, the pressure changes by +1.11 and −1.01 GPa, which is a bulk modulus of 53.0 GPa. Each 1% of volume changes a by 0.30%, b by 0.39% and c by 0.30%.", "The r²SCAN+rVV10 gap changes by −46 meV when squeezed and by +43 meV when stretched, so dE/d ln V is 2.22 eV and dE/dP is −41.8 meV per GPa.", "The least direct gap changes by −31 meV when squeezed and by +28 meV when stretched, so its dE/d ln V is 1.48 eV and its dE/dP is −28.0 meV per GPa."]}, "run_times": {"this_property": ["r²SCAN+rVV10 relaxation in a fixed cell, 6 runs (12 atoms, 144 k-points): from 11 s (1 step) to 22 s (4 steps) on 16 vCPUs (AMD EPYC), summing to 1.7 min.", "r²SCAN+rVV10 single point with band energies, 3 runs (12 atoms, 96 k-points, bands at 54 k-points): 10 to 11 s each on 16 vCPUs (AMD EPYC), summing to 32 s.", "Together these used 35 vCPU-minutes."]}}